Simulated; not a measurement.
{"formula": "MoSe2", "space_group": "P6_3/mmc", "property": "relaxed structure and ground state", "method": {"name": "revPBE+D3", "program": "dft", "in_general": "The crystal is relaxed with density functional theory in a plane-wave PAW code, using revPBE+D3, with spin. That is revPBE, a GGA functional, with the D3(BJ) correction for dispersion forces. DFT starts from a learned potential's guess (PET-MAD or PET-OMat) where that lies near the starting structure, and from the starting structure too where the guess goes far. A few collinear magnetic orders are tried wherever a moment survives, and the relaxation keeps the starting symmetry unless such an order lowers it. All this is at 0 K, for perfectly ordered crystals, without zero-point energy, spin–orbit coupling or a Hubbard U."}, "values": {"volume_Å3_per_atom": 18.93, "density_g_per_cm3": 7.42, "formation_energy_eV_per_atom": -0.675, "band_gap_eV": 0.6, "least_direct_gap_eV": 1.5, "magnetic_order": "none"}, "structure": {"cell": {"a": 3.252, "c": 12.4}, "sites": [["Mo", "2c", "1/3", "2/3", 0.25], ["Se", "4f", "1/3", "2/3", 0.6147]], "relaxed_in": "revPBE+D3", "starting_structure": "a calculated one from the Materials Project", "before_relaxation": {"space_group": "P6_3/mmc", "cell": {"a": 3.322, "c": 13.543}, "sites": [["Mo", "2c", "1/3", "2/3", 0.25], ["Se", "4f", "1/3", "2/3", 0.6278]]}}, "measured": ["Measured at an unlisted temperature: a = 3.288 Å and c = 12.900 Å (James and Lavik, Acta Crystallographica 16, 1183, 1963; COD 2310945). The relaxed volume is 6.0% smaller. Only the cell is compared, since that entry's coordinates are uncertain."], "notes_on_the_results": {"notes": ["Relaxed MoSe₂: space group P6_3/mmc, 6 atoms in the primitive cell, 18.93 Å³ per atom, 7.42 g/cm³", "Neighbours: Mo has 6 Se at 2.52 Å and 6 Mo at 3.25 Å [MoSe₆ trigonal prism]. Se has 3 Mo at 2.52 Å.", "The strongest bonds, judged by their lengths, form layers, and the shortest contact between those is Se–Se at 3.41 Å.", "Formation energy: −0.675 eV per atom, from bcc Mo (space group Im-3m) and trigonal Se (space group P3_121).", "Magnetism: no moments survive from a start with parallel spins.", "Band gap (revPBE+D3): 0.60 eV, indirect, from Γ to a point near k = (0.19, 0.19, 0). The least direct gap is 1.50 eV, at a point near k = (0.33, 0.33, 0). Here k is in the reciprocal axes of the conventional cell."]}, "run_times": {"this_calculation": ["revPBE+D3 single point, 2 runs (6 atoms): 4 s (98 k-points, spin-polarised) and 4 s (576 k-points) on 4 vCPUs.", "revPBE+D3 relaxation, 3 runs (6 atoms): from 7 s (243 k-points, 4 steps) to 43 s (98 k-points, 8 steps) on 4 vCPUs, summing to 70 s.", "revPBE+D3 single point with band energies, 3 runs (6 atoms, 300 k-points): from 4 s (bands at 20 k-points) to 9 s (bands at 109 k-points) on 4 vCPUs, summing to 17 s.", "s-dftd3, D3 dispersion energies at several volumes (6 atoms): 1 s on 4 vCPUs (AMD EPYC).", "Together these used 6.4 vCPU-minutes."]}}